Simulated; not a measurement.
{"formula": "AgAuSe2", "space_group": "C2/m", "property": "orbital make-up of the electronic states", "method": {"name": "r²SCAN, with Löwdin's projections of the states", "program": "our DFT code", "known_error": "In our tests on 61 crystals, our DFT code and VASP agreed within 0.05 eV on a centre and 1 point on a share nine times in ten, but another choice of orbitals often changes a share by 10 to 60% of itself, and typically moves a centre by 0.1 eV, or by 0.3 for an early metal's d and 0.7 for a metal's p."}, "notes": ["Our DFT code projects the states on free atoms' orbitals, made orthogonal by Löwdin's method, and our own script averages over energy, so counts and shares are approximate.", "A shell's centre is the mean energy of the middle 80% of its filled states, over all its element's atoms, and its marks are the means around their 10% and 90% points. Its count includes its share of the bonds, so a formally empty shell has one too.", "Energies are from the Fermi level, and states are counted down to −12 eV, or −17 for Se 4p. A shell may have gaps between its marks, so its centre is a mean and needn't be a level. Weight in a distant band can pull a mark far out, and the centre too.", "Densities of states are of both spins, and are converged to about 5%, except beside narrow peaks and in dips. Those at the Fermi level are averaged over about 0.1 eV, so beside a steep edge they take in its tail.", "The rest of the states lies in shells that aren't named, such as most elements' outer s, or in no orbital, as between the atoms. Most metals' empty p shells aren't projected on, so their neighbours' counts and shares take in part of that weight.", "These states are calculated without spin–orbit coupling, which would split Au 5d and Se 4p.", "The remaining notes are on the crystal's structure and ground state.", "r²SCAN puts Cu's and Ag's filled d levels too high, so such a compound's gap is typically 0.6 to 1.1 eV too narrow, and can close."], "values": {"filled_shells": {"Ag 4d": {"electrons_per_atom": 9.8, "centre_eV": -3.79, "lower_mark_eV": -4.9, "upper_mark_eV": -2.6}, "Au 5d": {"electrons_per_atom": 9.3, "centre_eV": -4.61, "lower_mark_eV": -6.3, "upper_mark_eV": -2.8}, "Se 4p": {"electrons_per_atom": 4.6, "centre_eV": -3.29, "lower_mark_eV": -6.2, "upper_mark_eV": -1.0}}, "states_at_the_fermi_level_per_eV_per_atom": 0.14, "mean_states_per_eV_per_atom_in_ranges_from_the_fermi_level": {"−1.5 to 0 eV": 0.46, "−0.3 to 0 eV": 0.15, "0 to 0.3 eV": 0.096, "0 to 1.5 eV": 0.31}, "shares_at_the_fermi_level_percent": {"Se 4p": 67, "Au 5d": 12, "Ag 4d": 11, "the rest": 10}, "states_at_the_fermi_level_per_eV_per_atom_of_its_element": {"Ag 4d": 0.057, "Au 5d": 0.066, "Se 4p": 0.18}}, "structure": {"cell": {"a": 8.01, "b": 3.721, "c": 6.772, "beta": 113.12}, "sites": [["Ag", "2a", 0, 0, 0], ["Au", "2d", 0, 0.5, 0.5], ["Se", "4i", 0.167, 0, 0.7467]], "relaxed_in": "r²SCAN", "starting_structure": "a calculated one from the Alexandria database"}, "ground_state": {"method": "r²SCAN", "program": "our DFT code", "energy_above_hull_meV_per_atom": 0, "magnetic_order": "none"}, "notes_on_the_results": {"notes": ["Within 1.5 eV of the Fermi level the density of states, per eV and atom and averaged over about 0.1 eV, is highest (0.94) at the lower end of that range. Within 1.5 eV of the Fermi level it is lowest (0.088) at +0.15 eV."]}, "run_times": {"this_property": ["Our DFT code, r²SCAN single point with density of states (4 atoms, 11×11×11 k-mesh, 21×21×21 k-mesh for the density of states): 33 s on 16 vCPUs (AMD EPYC)."]}}